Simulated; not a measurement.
{"formula": "Cd4Te3Se", "space_group": "R3m", "property": "point defect", "of": {"defect": "Mn on Cd's site", "site": ["Cd", "3a", 0, 0, 0.7424]}, "method": {"name": "HSE06 supercell at one k-point, with the atoms held where r²SCAN+rVV10 left them after a search in PBEsol, and corrected for its size", "program": "VASP 6.6.1, with our DFT code for the band gap and the permittivities, and pydefect 0.10.1 for the correction", "known_error": "Twelve levels of V to Ni in five semiconductors, none an oxide or halide, lay 0.2 eV too near the valence band on average and up to 0.75."}, "notes": ["Charges from +3 to −1 were calculated, in a supercell of 56 atoms whose images lie 12.0 Å apart. There, at one mean-value k-point, away from Γ, VASP relaxed 29 defect structures with PBEsol, and then, with r²SCAN+rVV10, the best at each charge that the defect held. A relaxation stops, often at its first step in the second functional, once it is predicted to gain under 4 meV more in the first or 8 meV in the second, and that gain is counted. One that runs out of steps may have up to 50 meV left. The size correction (after Kumagai and Oba) uses a static permittivity of 10.5 to 10.6 by axis. Of three sites it is on the one that is lowest at a charge of +3, by 0.23 and 0.44 eV in PBEsol. Its other charges were started only there, and on another site its levels may differ. Of the four sites that Cd has, only three were calculated.", "Where Mn has a partly filled d or f shell, its levels are less sure, since its structures and spins are r²SCAN's, and a hybrid too can misplace such a shell.", "The remaining notes are on the crystal's structure and ground state.", "Without spin–orbit coupling, a narrow gap in r²SCAN+rVV10 of a compound of Sb, Te, Hg or Tl can be too wide as well as too narrow.", "With spin–orbit coupling a gap in r²SCAN+rVV10 is usually too narrow, so it needn't be nearer the real one than the gap without."], "caution": "Some of these results are doubtful; see the notes after them.", "structure": {"cell": {"a": 4.536, "c": 44.43}, "sites": [["Cd", "3a", 0, 0, 0], ["Cd", "3a", 0, 0, 0.2473], ["Cd", "3a", 0, 0, 0.4948], ["Cd", "3a", 0, 0, 0.7424], ["Te", "3a", 0, 0, 0.184], ["Te", "3a", 0, 0, 0.4315], ["Te", "3a", 0, 0, 0.9364], ["Se", "3a", 0, 0, 0.6829]], "relaxed_in": "r²SCAN+rVV10", "starting_structure": "a calculated one from the Alexandria database"}, "values": {"host_band_gap_eV": 1.19, "stable_charges": [0], "transition_levels": []}, "ground_state": {"method": "r²SCAN+rVV10", "program": "our DFT code", "energy_above_hull_meV_per_atom": 14, "magnetic_order": "none"}, "notes_on_the_results": {"notes": ["VASP then ran HSE06 on one of the defect's structures and on the perfect cell, with the atoms held. Those are the states that were stable in r²SCAN or might become so, and the hybrid hasn't tested any other charge. The valence-band top is the perfect cell's highest level, moved by r²SCAN's step from its k-point to the true top, and the gap of 1.2 eV is HSE06's by our DFT code. These values leave out spin–orbit coupling, which narrows the ground state's gap by 0.26 eV.", "The defect is neutral at every Fermi level, with no level found in the gap. No positive state was found to be stable in the gap. No negative state was found to be stable in the gap.", "Counting from the valence-band top, the study from r²SCAN+rVV10's energies, in the same gap, has no level in the gap.", "At a charge of 0, with five unpaired electrons and 98% of the atoms' spin on one Mn, it has 1 Se at 2.51 Å and 3 Te at 2.72 Å, where Cd had 1 Se at 2.64 Å and 3 Te at 2.80 Å.", "Places off the site weren't searched at a charge of +3, and so small an ion may lie lower at one. Only the nearest neighbours are listed, so longer bonds may be left out.", "The remaining notes are on the crystal's structure and ground state.", "Another structure of this formula, one from the Materials Project in space group Pmm2, lies 6 meV per atom below the crystal."]}, "run_times": {"this_property": ["Our DFT code, r²SCAN single point, 2 runs (8 atoms): 11 s (49 k-points) and 16 s (128 k-points) on 4 vCPUs (AMD EPYC).", "Our DFT code, r²SCAN single point with band energies, 3 runs (8 atoms, 100 k-points): from 12 s (bands at 3 k-points) to 24 s (bands at 59 k-points) on 4 vCPUs, summing to 59 s.", "Our DFT code, HSE06 single point (8 atoms, 100 k-points): 95 s on 16 vCPUs (AMD EPYC).", "Our DFT code, r²SCAN DFPT Γ-point phonons, permittivity and Born charges with their ground state (8 atoms, 100 k-points, 675-point k-mesh for the density and further k-points of its own for the field's response): 1.9 min on 16 vCPUs (AMD EPYC).", "pydefect, finite-size charge corrections, 28 runs: 2 to 3 s each on 4 vCPUs, summing to 74 s.", "Its runs, timed or not, include those on the perfect crystal, and the semilocal search for the defect's structures."]}}